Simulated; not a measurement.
{"property": "binding energies and charge levels of a defect pair", "host": "wurtzite ZnO", "formula": "ZnO", "space_group": "P6_3mc", "defect": "Mg on a site of Zn next to an interstitial Li", "symbol": "Mg_Zn–Li_i", "method": "The defects' values and the gaps are calculated by DFT, and not measured. The main ones are the hybrid HSE06's, with PBE0's and r²SCAN's beside them where those were obtained. The program is the DFT code, a plane-wave PAW code, at 420 eV, with one mean-value k-point in each supercell. In every functional the cell is held at r²SCAN's lattice, and the host's sites and the distances between them are r²SCAN's. At each charge r²SCAN relaxed many starts in the small cell (sites, bonds made or broken, spins and random moves), and the best of those in the main cell. HSE06 then relaxed the best few at the charges that might be stable, with further starts where a carrier might settle on one atom. PBE0, whose gap is wider, relaxed HSE06's lowest states again. Charged cells have Kumagai and Oba's correction (Phys. Rev. B 89, 195205), by our own code, with the static permittivity. Band edges are the perfect crystal's in the same functional, a hybrid's from a coarse mesh plus r²SCAN's change to a fine one, and they aren't shifted to the measured gap. As a check of the size, r²SCAN's lowest structures were relaxed again in the large cell. There is no spin–orbit coupling, dispersion term or vibrational energy. Each run's spin is collinear and fixed. Open shells with no net spin were tried only on dangling bonds in a covalent crystal, or where some moments had turned over by themselves. Holes on separate anions were mostly tried only with parallel spins, so their net spin is undecided.", "known_error": "Against 60 measured levels of pairs, most of them in Si and none a deep one in an oxide, this method's HSE06 missed by 0.09 eV on average and by at most 0.42, so close levels or spins may be in the wrong order, and 14 of the 60 came out metastable or at or beyond a band's edge. Against 18 measured binding energies HSE06 missed by 0.21 eV on average and by at most 0.74, nearly always binding too strongly. Other functionals' values weren't checked against measurements. Levels in wide-gap oxides and nitrides are probably less sure, since they move with the share of exact exchange. The large cell moved about 95% of r²SCAN's levels and bindings by 0.09 eV or less, though it tends to move a layered host's further. Searching 61 defects again, with three times the random moves, found a lower state in HSE06 for 5 of them, by 0.2 to 0.5 eV, and at 7 of 183 stable charges.", "definitions": "The two parts are nearest neighbours of their kinds of site, and an interstitial lies beside its partner or on an atom beside it. A binding energy is the separate parts' energy less the pair's, so it's positive where they attract. At a fixed charge the parts share it in the cheapest way that their counted states allow, which may leave a hole (h⁺) or an electron (e⁻) to the crystal. At a given Fermi level each has its own stable charge, and electrons come and go at that level. A neutral defect is the lowest of its neutral state and its charged ones with their carriers given to the crystal, at the band's edge or self-trapped. Each charge has the lowest sites, shape and spin that were found for it, so a level may join states on unlike sites. Levels are thermodynamic. Stable charges, structures and unlabelled values are HSE06's. A level at or just beyond an edge is of a localised state, and may lie inside the real gap, above all where HSE06's is too narrow. Another functional's values are for the same charges, from its own valence band, and may lie outside its own gap. They're left out where no such state was obtained in it, or its lowest isn't counted. A state isn't counted if a carrier has over 30% of its weight spread on the far half of the atoms, so shallow, hydrogen-like levels are missing, and such a donor or acceptor shows as charged across the gap. Nor is one in which the host breaks down at an extreme charge, by joining its anions with more holes than the parts bring or by further atoms leaving their sites, though most that have a milder charge's shape do count, as do most pairs with v_O at +2. Such states weren't searched in full. A state's energy is its cell's less the perfect cell's, with its electrons exchanged at the valence band's top and no reservoir for its atoms. Its nearest atoms are in Å from its middle. An atom's moment is the spin in its share of the cell, which can be a neighbour's dangling bond's. A small v is a vacancy.", "notes_with_values_in_HSE06_unless_they_name_another_method": [], "band_gap_eV": {"HSE06": 2.53, "PBE0": 3.21, "r2SCAN": 1.24}, "binding_energies": {"at_fixed_charge": [{"reaction": "Mg_Zn(0) + Li_i(+1) → Mg_Zn–Li_i(+1)", "binding_eV": {"HSE06": 0.01, "PBE0": 0.01, "r2SCAN": 0.02, "r2SCAN_in_the_large_cell": 0.01}}], "by_fermi_level_in_HSE06": [{"fermi_level": "the valence band's top", "reaction": "Mg_Zn(0) + Li_i(+1) → Mg_Zn–Li_i(+1)", "binding_eV": {"HSE06": 0.01}}, {"fermi_level": "mid-gap", "reaction": "Mg_Zn(0) + Li_i(+1) → Mg_Zn–Li_i(+1)", "binding_eV": {"HSE06": 0.01}}, {"fermi_level": "the conduction band's bottom", "reaction": "Mg_Zn(0) + Li_i(+1) → Mg_Zn–Li_i(+1)", "binding_eV": {"HSE06": 0.01}}], "between_neutral_defects_in_HSE06": {"binding_eV": {"HSE06": 0.01}, "with_their_carriers_in_the_crystal": ["Mg_Zn–Li_i(+1)", "Li_i(+1)"]}}, "stable_charges_in_HSE06": [1], "charge_transition_levels": [], "parts_alone": {"Mg_Zn": {"stable_charges_in_HSE06": [0], "charge_transition_levels": []}, "Li_i": {"stable_charges_in_HSE06": [1], "charge_transition_levels": []}}, "states": [{"method": "HSE06", "charge": 1, "stable_for_fermi_levels_eV": [0.0, 2.53], "net_spin_μB": 0, "structure": "One Li lies between the sites, with 3 O at 1.91 Å and 6 Zn at 2.40 to 2.46 Å. One Mg lies on a 4-fold site of Zn, with 4 O at 1.96 to 2.01 Å. Those two atoms are 3.92 Å apart.", "energy_eV": {"HSE06": 1184.925}, "of_which_Kumagai_Oba_correction_eV": 0.2, "nearest_atoms": ["Li 1.60 0.92 -0.67", "Mg -1.60 -0.92 0.67", "O 1.60 2.69 0.03", "O 3.14 0.03 0.03", "O 0.06 0.03 0.03", "O -3.23 -0.02 0.08", "O -1.63 -2.78 0.08", "O -1.62 -0.93 2.64", "Zn -0.13 -0.07 -2.02", "Zn 3.33 -0.07 -2.01", "Zn 1.60 2.92 -2.01", "Zn 1.60 -1.05 0.78", "Zn -0.10 1.91 0.79", "Zn 3.30 1.90 0.79", "O 1.60 -0.91 -2.49", "O 0.01 1.84 -2.50", "O 3.19 1.84 -2.50"], "next_state_found": {"method": "HSE06", "higher_by_eV": {"HSE06": 0.08}, "net_spin_μB": 0, "structure": "One Li lies between the sites, with 3 O at 1.90 to 1.93 Å, 5 Zn at 2.37 to 2.46 Å and 1 Mg at 2.49 Å. One Mg lies on a 4-fold site of Zn, with 4 O at 1.93 to 1.99 Å and 1 Li at 2.49 Å. Those two atoms are 2.49 Å apart."}}], "search": {"charges_tried": [-1, 0, 1], "r2SCAN_relaxations_in_the_small_cell": 154, "r2SCAN_relaxations_in_the_main_cell": 7, "HSE06_relaxations": 2}, "host_crystal": {"lattice": "relaxed in r²SCAN", "primitive_cell_Å": ["3.2351 0.0000 0.0000", "-1.6176 2.8017 0.0000", "0.0000 0.0000 5.2112"], "atoms_Å": ["Zn 0.0000 1.8678 5.2096", "Zn 1.6176 0.9339 2.6040", "O 0.0000 1.8678 1.9767", "O 1.6176 0.9339 4.5823"], "static_permittivity_in_r2SCAN_xx_yy_zz": [8.8, 8.8, 9.7], "supercells": {"small": {"atoms": 72, "nearest_image_Å": 10}, "main": {"atoms": 140, "nearest_image_Å": 12.4, "matrix": [[2, 4, -1], [1, -3, -1], [-4, -3, -1]], "k_point": [0.23, -0.23, 0.25]}, "large": {"atoms": 280, "nearest_image_Å": 16}}}, "run_times": ["search of many r²SCAN relaxations, four at a time, in the small cell, 6 runs (72 to 73 atoms): 316 to 971 s each on 16 vCPUs (AMD EPYC).", "r²SCAN relaxation, in the main cell, 8 runs: 40 to 116 s each on 8 vCPUs (AMD EPYC, Intel Xeon).", "HSE06 band edges, in the primitive cell (4 atoms): 8 s on 32 vCPUs (AMD EPYC).", "r²SCAN band edges, in the primitive cell, 2 runs (4 atoms): 5 to 10 s each on 32 vCPUs (AMD EPYC).", "HSE06 relaxation, in the main cell, 3 runs: 5 to 6 s each on one H100.", "r²SCAN relaxation, in the large cell: 57 s on 32 vCPUs (AMD EPYC).", "r²SCAN relaxation, in the large cell: 5 s on one H100.", "PBE0 relaxation, in the main cell, 2 runs: 5 to 6 s each on one H100.", "PBE0 band edges, in the primitive cell (4 atoms): 7 s on 32 vCPUs (AMD EPYC)."]}